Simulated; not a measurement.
{"formula": "Mg6Ag5", "space_group": "Immm", "property": "plasma frequency and Fermi velocity", "method": {"name": "r²SCAN", "program": "The DFT code and BoltzTraP2 26.3.1", "known_error": "In our tests on 28 metals, its plasma frequencies missed the measured ones by 13% in the median and were mostly too high, most of all in the magnets Fe and FeSn, at 1.7 and 2.6 times the measured."}, "notes": ["BoltzTraP2 interpolated the bands from 1173 irreducible k-points. The sums over the Fermi surface are at 300 K, without spin–orbit coupling. The plasma frequency is Drude's, unscreened. All electrons are taken to have one mean free path λ, which isn't calculated. Correlations that make electrons heavier are left out."], "structure": {"cell": {"a": 4.642, "b": 6.591, "c": 13.817}, "sites": [["Mg", "4g", 0, 0.2613, 0], ["Mg", "8l", 0, 0.2427, 0.3387], ["Ag", "2b", 0, 0.5, 0.5], ["Ag", "4i", 0, 0, 0.1674], ["Ag", "4j", 0.5, 0, 0.3272]], "relaxed_in": "r²SCAN", "starting_structure": "a calculated one from the Alexandria database"}, "values": {"plasma_frequency_eV": 6.37, "rms_fermi_velocity_1e5_m_per_s": 9.62, "resistivity_times_mean_free_path_1e-16_ohm_m2": 12.3, "lowest_plasma_frequency_eV": 5.82, "highest_plasma_frequency_eV": 6.73, "resistivity_times_mean_free_path_along_best_axis_1e-16_ohm_m2": 11.1, "resistivity_times_mean_free_path_along_worst_axis_1e-16_ohm_m2": 14.6}, "ground_state": {"method": "r²SCAN", "program": "dft", "energy_above_hull_meV_per_atom": 40, "magnetic_order": "none"}, "notes_on_the_results": {"notes": ["The plasma frequency is 6.73 eV along a, 6.53 along b and 5.82 along c, with a root mean square of 6.37. On their own k-mesh, these sums have 0.32 states per eV and atom at the Fermi level.", "The resistivity times λ is 11.1 × 10⁻¹⁶ Ω m² along a, 11.8 along b and 14.6 along c, with a harmonic mean of 12.3."]}, "run_times": {"this_property": ["r²SCAN single point with band energies, 8 runs (11 atoms, 192 k-points): from 9 s (bands at 66 k-points) to 32 s (bands at 438 k-points) on 16 vCPUs (AMD EPYC), summing to 2.3 min.", "BoltzTraP2, band interpolation and Boltzmann transport, 4 runs (11 atoms, 6 bands): from 17 s (66 irreducible k-points) to 25 s (1,173 irreducible k-points) on 4 vCPUs (AMD EPYC), summing to 82 s.", "Together these used 43 vCPU-minutes."]}}